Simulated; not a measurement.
{"formula": "Ba3Sc2MoO9", "space_group": "P-3m1", "property": "Seebeck coefficient against doping and temperature", "of": {"carriers": "electrons"}, "method": {"name": "Boltzmann equation at a constant relaxation time, on r²SCAN's bands with spin–orbit coupling", "program": "The DFT code and BoltzTraP2 26.3.1", "known_error": "In our only tests with gaps over 1 eV in r²SCAN, on three oxides and TiCoSb, whose gaps reach 2.2 eV, it fell short of all 14 measured coefficients, typically by a third."}, "notes": ["BoltzTraP2 interpolated the bands from 99 k-points that symmetry leaves distinct, and misses further points near the edges by about 1 meV.", "Each mass is that of one parabolic band with as many electrons and the same conductivity or Seebeck coefficient.", "The values without an axis are for grains of all orientations side by side.", "While one sign of carrier conducts, the coefficient depends on how the relaxation time changes with energy, and not on its length. The second set of values has scattering in proportion to the density of states, which in doped crystals missed measurements by more, nearly always falling short, and sometimes had the wrong sign.", "Doping only moves the Fermi level in the static crystal's bands, which is crude at 10²¹ per cm³. Phonon drag and polarons are left out, and whether the crystal can be so doped or so heated isn't calculated.", "The remaining notes are on the crystal's structure and ground state.", "The gap in r²SCAN is typically 20 to 30% too narrow, by our tests."], "caution": "Some of these results are doubtful; see the notes after them.", "structure": {"cell": {"a": 5.819, "c": 7.14}, "sites": [["Ba", "1a", 0, 0, 0], ["Ba", "2d", "1/3", "2/3", 0.326], ["Sc", "2d", "1/3", "2/3", 0.8433], ["Mo", "1b", 0, 0, 0.5], ["O", "3e", 0.5, 0, 0], ["O", "6i", 0.157, 0.843, 0.6545]], "relaxed_in": "r²SCAN", "starting_structure": "a guess, made by putting other elements into another crystal's structure, and relaxing or resizing it with learned potentials"}, "values": {"net_doping_per_cm3": [1e+18, 1e+19, 1e+20, 1e+21], "seebeck_coefficient_microvolt_per_K": {"300 K": [-693, -495, -299, -118], "600 K": [-761, -562, -364, -168], "900 K": [-792, -594, -396, -197]}, "seebeck_coefficient_with_scattering_by_density_of_states_microvolt_per_K": {"300 K": [-631, -434, -243, -88], "600 K": [-721, -523, -326, -137], "900 K": [-763, -565, -367, -172]}, "seebeck_coefficient_by_axis_microvolt_per_K": {"a": {"300 K": [-694, -496, -300, -120], "600 K": [-764, -566, -368, -172], "900 K": [-797, -598, -400, -202]}, "c": {"300 K": [-690, -492, -296, -113], "600 K": [-751, -552, -354, -156], "900 K": [-777, -579, -380, -180]}}, "conductivity_over_relaxation_time_1e18_per_ohm_m_s": {"300 K": [0.021, 0.21, 2.0, 19], "600 K": [0.017, 0.17, 1.6, 15], "900 K": [0.013, 0.13, 1.3, 12]}, "conductivity_over_relaxation_time_by_axis_1e18_per_ohm_m_s": {"a": {"300 K": [0.024, 0.23, 2.3, 21], "600 K": [0.019, 0.19, 1.9, 17], "900 K": [0.015, 0.15, 1.5, 14]}, "c": {"300 K": [0.015, 0.15, 1.5, 13], "600 K": [0.012, 0.12, 1.1, 10], "900 K": [0.0086, 0.086, 0.85, 7.6]}}, "fermi_level_above_the_conduction_band_bottom_eV": {"300 K": [-0.14, -0.08, -0.02, 0.06], "600 K": [-0.34, -0.23, -0.1, 0.03], "900 K": [-0.57, -0.39, -0.21, -0.02]}, "conductivity_mass_in_electron_masses": {"300 K": [1.4, 1.4, 1.4, 1.5], "600 K": [1.7, 1.7, 1.7, 1.9], "900 K": [2.1, 2.1, 2.2, 2.4]}, "seebeck_mass_in_electron_masses": {"300 K": [4.7, 4.7, 4.7, 4.4], "600 K": [4.0, 4.0, 3.9, 3.6], "900 K": [3.4, 3.4, 3.4, 3.1]}, "highest_power_factor_over_relaxation_time_1e10_W_per_m_K2_s": {"300 K": 28, "600 K": 43, "900 K": 46}, "doping_at_that_power_factor_per_cm3": {"300 K": 6e+20, "600 K": 8e+20, "900 K": 1e+21}, "seebeck_coefficient_at_that_power_factor_microvolt_per_K": {"300 K": -161, "600 K": -184, "900 K": -197}, "gap_of_these_bands_eV": 2.23}, "ground_state": {"method": "r²SCAN", "program": "dft", "energy_above_hull_meV_per_atom": 0, "magnetic_order": "none"}, "notes_on_the_results": {"notes": ["The bands have a gap of 2.23 eV, against a gap of 2.24 eV without spin–orbit coupling.", "Within 0.3 eV of their bottom, the conduction bands have minima at Γ (one valley), at L (3 valleys), at Γ (one valley, 0.11 eV higher) and at Γ (one valley, 0.17 eV higher). Valleys with a barrier of under 15 meV between them count as one.", "The highest power factor is sought among the dopings of 10¹⁷ to 10²¹ per cm³ that give the coefficient the carriers' own sign, and leave the Fermi level within 0.5 eV of the gap. At 900 K it is still rising at one of those limits."]}, "run_times": {"this_property": ["r²SCAN+SOC single point with band energies, 2 runs (15 atoms, 4×4×4 k-mesh): 13 s (bands at 31 k-points) and 27 s (bands at 104 k-points) on 16 vCPUs (AMD EPYC).", "BoltzTraP2, band interpolation and Boltzmann transport (15 atoms, 12 bands, 99 irreducible k-points): 3 s on 4 vCPUs (AMD EPYC).", "BoltzTraP2, band interpolation and search for valleys (15 atoms, 12 bands, 99 irreducible k-points): 1 s on 4 vCPUs (AMD EPYC).", "Together these used 11 vCPU-minutes."]}}